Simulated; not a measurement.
{"formula": "Ta2Pt3Se8", "space_group": "Pbam", "property": "point defect", "of": {"defect": "Mo on Ta's site"}, "method": {"name": "r²SCAN supercell at one k-point, searched from several starting structures in PBEsol, corrected for its size, and set against HSE06's band edges", "program": "VASP 6.6.1, with our DFT code for the band edges and the permittivity, and pydefect 0.10.1 for the correction"}, "notes": ["Charges from +1 to −1 were calculated, in a supercell of 78 atoms whose images lie 10.8 Å apart. There, at one mean-value k-point, away from Γ, VASP relaxed eleven defect structures with PBEsol, and then, with r²SCAN, the best at each charge that the defect held. A relaxation stops, often at its first step in the second functional, once it is predicted to gain under 4 meV more in the first or 8 meV in the second, and that gain is counted. One that runs out of steps may have up to 50 meV left. The size correction (after Kumagai and Oba) uses a static permittivity of 11.7 to 18.6 by axis."], "caution": "Some of these results are doubtful; see the notes after them.", "structure": {"cell": {"a": 11.07, "b": 15.297, "c": 3.587}, "sites": [["Pt", "2a", 0, 0, 0], ["Pt", "4g", 0.1441, 0.2778, 0], ["Ta", "4h", 0.2006, 0.8749, 0.5], ["Se", "4g", 0.0308, 0.8418, 0], ["Se", "4g", 0.2216, 0.9996, 0], ["Se", "4h", 0.0667, 0.3747, 0.5], ["Se", "4h", 0.2347, 0.7085, 0.5]], "relaxed_in": "r²SCAN", "starting_structure": "a calculated one from the Materials Project"}, "values": {"host_band_gap_eV": 1.17, "stable_charges": [1, 0], "further_charges_may_be_stable": true, "transition_levels": [{"charges": "+1/0", "above_valence_band_eV": 0.81, "below_conduction_band_eV": 0.36}], "formation_energy_with_fermi_level_at_valence_band_top_eV": {"+1": -0.05, "0": 0.76, "-1": 2.08}, "formation_energy_with_fermi_level_in_mid_gap_eV": 0.54, "growth_for_these_energies": {"favours_the_defect": "most", "chemical_potentials_from_elements_at_0_K_eV": {"Mo": -1.16, "Ta": -2.18}, "in_equilibrium_with": ["solid PtSe₂ from the Materials Project", "solid TaPt₃ from the Materials Project", "solid MoSe₂ from the Materials Project"]}, "unpaired_electrons": {"+1": 0, "0": 1}, "capture_of_a_carrier": {"charge_before": 0, "captures": "hole", "zero_phonon_line_eV": 0.81, "relaxation_energy_eV": 0.1, "mean_phonon_energy_meV": null, "huang_rhys_factor": null, "classical_barrier_to_nonradiative_capture_eV": null, "emission_peak_if_radiative_eV": 0.71, "emission_width_at_300_K_eV": 0.17}}, "ground_state": {"method": "r²SCAN", "program": "our DFT code", "energy_above_hull_meV_per_atom": 0, "magnetic_order": "none"}, "notes_on_the_results": {"notes": ["Aligned by the mean electrostatic potential, HSE06's valence-band top lies 0.25 eV below r²SCAN's, and its conduction-band bottom 0.06 eV above r²SCAN's, whose gap is 0.86 eV with the supercell's settings. These values leave out spin–orbit coupling, which narrows the ground state's gap by 0.05 eV. Unless it is said below, a deep level stays put while those edges move, so its depth changes by that edge's shift.", "No negative state was found to be stable in the gap (though the crossing (0/−1) lies only 0.15 eV inside the conduction band).", "At a charge of +1, it has 6 Se at 2.53 to 2.60 Å and 2 Pt at 2.90 Å, where Ta had 6 Se at 2.57 to 2.65 Å and 2 Pt at 2.90 Å. At a charge of 0, with one unpaired electron and 82% of the atoms' spin on one Mo, it has 6 Se at 2.52 to 2.62 Å and 2 Pt at 2.90 Å, where Ta had 6 Se at 2.57 to 2.65 Å and 2 Pt at 2.90 Å.", "At a charge of 0 the defect can capture a hole from the valence-band top, which frees 0.81 eV. The atoms then move, by 2.0 amu^½ Å in mass-weighted distance, and give 0.10 eV to phonons, so the emission peaks at 0.71 eV. Of that relaxation, 0.03 eV is the correction for the cell's size, mostly for the ions' polarisation beyond it. The motion and its forces are only those within the cell. They relax too little within the cell for the phonons' energy to be told from noise, but by a classical estimate the band is 0.17 eV wide at half its height at 300 K. As it came, that energy is 18 meV, for a Huang–Rhys factor of 5.5, which is only for information. The two states' parabolas cross 1.3 eV up, which is the classical barrier to capture without light. Any error in HSE06's gap passes into these energies. This isn't the light of a transition within Mo's own d or f shells, which wasn't calculated. With so little relaxation the barrier can't be told from noise either. In our tests in GaN, this method's emission peaks were 0.15 to 0.9 eV too low.", "Where Mo has a partly filled d or f shell, its levels are less sure, since r²SCAN misplaces such a shell. At a charge of −1 the extra electrons spread widely from each of the search's usual starting structures that settled in PBEsol, whose conduction band lies too low. So four distorted starting structures were relaxed again at a k-point where that band lies 0.39 eV higher. None gave a settled structure with those electrons localised in the gap. A DX centre isn't ruled out.", "With the Fermi level less than 0.05 eV above the valence-band top its energy is below zero, so it would form until it had pushed the Fermi level back.", "At a charge of −1, where it isn't stable, the last carriers may be the band's own, which only so small a cell holds near the defect. Only the nearest neighbours are listed, so longer bonds may be left out.", "The remaining notes are on the crystal's structure and ground state.", "At its size, the gap in r²SCAN is typically 20 to 40% too narrow, by our tests, and can be under half the real one."], "on_the_method": {"known_error": "Twenty donors' levels were 0.15 eV from measured ones on average, but the seven deeper than 0.1 eV were 0.4 off and the worst 1.4; formation energies were 0.5 eV off for Schottky and Frenkel pairs, nearly all in halides, and a like calculation of neutral oxygen vacancies was 0.8 eV off."}}, "run_times": {"this_property": ["Our DFT code, r²SCAN single point (26 atoms, 20 k-points): 24 s on 4 vCPUs (AMD EPYC).", "Our DFT code, HSE06 single point with band energies (26 atoms, 24 k-points, bands at 2 k-points): 5.2 min on 32 vCPUs (AMD EPYC).", "Our DFT code, HSE06 single point (26 atoms, 24 k-points): 4.2 min on 32 vCPUs (AMD EPYC).", "Our DFT code, r²SCAN single point with band energies (26 atoms, 32 k-points, bands at 4 k-points): 42 s on 4 vCPUs (AMD EPYC).", "Our DFT code, r²SCAN DFPT Γ-point phonons, permittivity and Born charges with their ground state (26 atoms, 40 k-points, further k-points of its own for the field's response): 15 s on one H100 GPU.", "pydefect, finite-size charge corrections, 19 runs: 2 to 3 s each on 4 vCPUs, summing to 47 s.", "Its runs, timed or not, include those on the perfect crystal, and any on an element, but not those behind its hull of competing phases."]}}